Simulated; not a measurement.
{"formula": "CsLiThSe3", "space_group": "Cmcm", "property": "orbital make-up of the electronic states", "method": {"name": "r²SCAN+rVV10, with Löwdin's projections of the states", "program": "our DFT code", "known_error": "In our tests on 61 crystals, our DFT code and VASP agreed within 0.05 eV on a centre and 1 point on a share nine times in ten, but another choice of orbitals often changes a share by 10 to 60% of itself, and typically moves a centre by 0.1 eV, or by 0.3 for an early metal's d and 0.7 for a metal's p."}, "notes": ["Our DFT code projects the states on free atoms' orbitals, made orthogonal by Löwdin's method, and our own script averages over energy, so counts and shares are approximate.", "A shell's centre is the mean energy of the middle 80% of its filled states, over all its element's atoms, and its marks are the means around their 10% and 90% points. Its count includes its share of the bonds, so a formally empty shell has one too.", "Energies are from the valence-band top, and states are counted down to −12 eV, or −17 for Cs 5p, Th 6d and Se 4p. A shell may have gaps between its marks, so its centre is a mean and needn't be a level. Weight in a distant band can pull a mark far out, and the centre too.", "The shares of the highest filled and the lowest empty state are means over any states that are degenerate with them. Those within 0.3 eV can differ, since a flatter band nearby can outweigh that state.", "In reality the 5f states of Th are much changed by spin–orbit coupling and by correlation, which are left out, so their figures are only a rough guide.", "The rest of the states lies in shells that aren't named, such as most elements' outer s, or in no orbital, as between the atoms. Most metals' empty p shells aren't projected on, so their neighbours' counts and shares take in part of that weight.", "The empty d shell of Cs isn't projected on, so the other atoms' shares take in part of that weight.", "The d shell of Th is wide enough to take in part of the neighbours' states, so its weight in the filled states can be too high.", "The f shell of Th is empty in the free atom, so its count is mixed in from other states, and its weight in the filled states depends much on the projection.", "r²SCAN puts the empty f levels of Th too low, so their share of the lowest empty states can be too high.", "These states are calculated without spin–orbit coupling, which would split Cs 5p, Se 4p, Th 5f and Th 6d.", "The remaining notes are on the crystal's structure and ground state.", "The gap in r²SCAN+rVV10 is typically 20 to 30% too narrow, by our tests."], "structure": {"cell": {"a": 4.338, "b": 15.314, "c": 11.238}, "sites": [["Cs", "4c", 0, 0.2604, 0.25], ["Li", "4c", 0, 0.5408, 0.25], ["Th", "4a", 0, 0, 0], ["Se", "4c", 0, 0.9507, 0.25], ["Se", "8f", 0, 0.3785, 0.5521]], "relaxed_in": "r²SCAN+rVV10", "starting_structure": "a calculated one from the Alexandria database"}, "values": {"filled_shells": {"Cs 5p": {"electrons_per_atom": 6.0, "centre_eV": -7.38, "lower_mark_eV": -7.6, "upper_mark_eV": -7.3}, "Th 6d": {"electrons_per_atom": 2.3, "centre_eV": null, "lower_mark_eV": null, "upper_mark_eV": -0.9}, "Th 5f": {"electrons_per_atom": 0.6, "centre_eV": -0.67, "lower_mark_eV": -3.4, "upper_mark_eV": -0.2}, "Se 4p": {"electrons_per_atom": 4.8, "centre_eV": -1.15, "lower_mark_eV": -2.3, "upper_mark_eV": -0.3}}, "shares_within_0.3_eV_of_the_valence_band_top_percent": {"Se 4p": 88, "Th 5f": 9, "Th 6d": 1, "the rest": 3}, "shares_within_0.3_eV_of_the_conduction_band_bottom_percent": {"Th 6d": 73, "Th 5f": 9, "Se 4p": 5, "the rest": 14}, "shares_of_the_highest_filled_state_percent": {"Se 4p": 95, "Th 5f": 1, "Th 6d": 1, "the rest": 3}, "shares_of_the_lowest_empty_state_percent": {"Th 6d": 69, "Se 4p": 7, "the rest": 24}}, "ground_state": {"method": "r²SCAN+rVV10", "program": "our DFT code", "energy_above_hull_meV_per_atom": 0, "magnetic_order": "none"}, "notes_on_the_results": {"notes": ["Part of Th 6d lies far down, among the s bands, which pull its lower mark down to −11.0 eV, and can pull its centre too, which comes out at −2.65 eV, so neither is given as a value.", "The highest energy at which Cs 5p holds most of the states is −7.18 eV, and the next band begins 4.25 eV above that."]}, "run_times": {"this_property": ["Our DFT code, r²SCAN+rVV10 single point with density of states (12 atoms, 108 k-points, 845-point k-mesh for the density of states): 42 s on 16 vCPUs (Intel Xeon)."]}}